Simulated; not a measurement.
{"formula": "Sr2Pd2Pt", "space_group": "C2/c", "property": "plasma frequency and Fermi velocity", "method": {"name": "r²SCAN", "program": "The DFT code and BoltzTraP2 26.3.1", "known_error": "In our tests on 28 metals, its plasma frequencies missed the measured ones by 13% in the median and were mostly too high, most of all in the magnets Fe and FeSn, at 1.7 and 2.6 times the measured."}, "notes": ["BoltzTraP2 interpolated the bands from 1800 irreducible k-points. The sums over the Fermi surface are at 300 K, without spin–orbit coupling. The plasma frequency is Drude's, unscreened. All electrons are taken to have one mean free path λ, which isn't calculated. Correlations that make electrons heavier are left out."], "values": {"plasma_frequency_eV": 2.43, "rms_fermi_velocity_1e5_m_per_s": 4.03, "resistivity_times_mean_free_path_1e-16_ohm_m2": 37.5, "lowest_plasma_frequency_eV": 2.01, "highest_plasma_frequency_eV": 3.01, "resistivity_times_mean_free_path_along_best_axis_1e-16_ohm_m2": 23.5, "resistivity_times_mean_free_path_along_worst_axis_1e-16_ohm_m2": 56.9}, "structure": {"cell": {"a": 9.655, "b": 5.755, "c": 8.528, "beta": 103.65}, "sites": [["Sr", "8f", 0.1509, 0.1343, 0.1532], ["Pd", "8f", 0.1268, 0.3731, 0.5014], ["Pt", "4e", 0, 0.6588, 0.25]], "relaxed_in": "r²SCAN", "starting_structure": "a calculated one from the Alexandria database"}, "ground_state": {"method": "r²SCAN", "program": "dft", "energy_above_hull_meV_per_atom": 65, "magnetic_order": "none"}, "notes_on_the_results": {"notes": ["The plasma frequency is 3.01 eV at 4° from [10−1], 2.16 along b and 2.01 at 3° from [101], with a root mean square of 2.43. On their own k-mesh, these sums have 0.32 states per eV and atom at the Fermi level.", "The resistivity times λ is 23.5 × 10⁻¹⁶ Ω m² at 6° from [10−1], 50.3 along b and 56.9 along [101], with a harmonic mean of 37.5.", "The remaining notes are on the crystal's structure and ground state.", "Another structure of this formula, one from Alexandria in space group Immm, lies 27 meV per atom below the crystal."]}, "run_times": {"this_property": ["r²SCAN single point with band energies, 8 runs (10 atoms, 196 k-points): from 10 s (bands at 101 k-points) to 81 s (bands at 900 k-points) on 16 vCPUs, summing to 3.5 min.", "BoltzTraP2, band interpolation and Boltzmann transport, 4 runs (10 atoms, 4 bands): from 2 s (101 irreducible k-points) to 13 s (1,800 irreducible k-points) on 4 vCPUs (AMD EPYC), summing to 22 s.", "Together these used 58 vCPU-minutes."]}}